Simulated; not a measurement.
{"formula": "Sr4Mn3Ge3O15", "space_group": "P6_3/m", "property": "surface energy and work function", "of": {"face": "(1 1 -2 0)", "terminations": ["3 O, with O at 0.36 Å beneath it as cut", "3 O, with SrGeO at 0.63 Å beneath it as cut"]}, "method": {"name": "r²SCAN on a slab", "program": "dft", "known_error": "In our r²SCAN tests on four faces of Fe and Ni, work functions were 0.25 to 1.0 eV too low, and Fe's mean surface energy matched measurement; other magnets' are untested."}, "notes": ["The slab was started in the crystal's magnetic order, and no other was tried at the face.", "The surface stress is rough: in our test on one face of a metal, it went from 0.8 to 1.9 N/m with the mesh and the thickness.", "The moments are sizes, for each element's outermost atoms, however deep those lie. Each is within a sphere whose radius is about 0.4 of its atom's shortest bond, so a change in that bond at the face changes the value by that alone.", "The cut breaks 11.0 Sr–O (2.48 to 2.72 Å), 5.1 Mn–O (1.97 to 2.08 Å) and 0.8 Ge–O (1.77 Å) bonds per nm², for the two new faces together.", "The slab's two sides differ, so its energy and stress are their means, and any pair of numbers is in the order of the terminations.", "The slab's atoms weren't shaken in DFT, so any distortion that orders the orbitals at the face may have been missed. In our tests with a U on six faces whose ions have a choice of orbitals, shaking lowered two surface energies, by 12 and 23%.", "The slab is bare and stoichiometric. A learned potential (PET-OMat) chose its cut and starting positions, from which r²SCAN relaxed it, with its middle held. A reconstruction may have been missed, and no other thickness was tried.", "The remaining notes are on the crystal's structure and ground state.", "Without a U, r²SCAN can turn an insulating oxide or halide with moments into a metal.", "r²SCAN can give a metal moments that are too large, or that the real one lacks, and can choose the wrong order."], "caution": "Some of these results are doubtful; see the notes after them.", "structure": {"cell": {"a": 11.273, "c": 6.064}, "sites": [["Sr", "2c", "1/3", "2/3", 0.25], ["Sr", "6h", 0.1147, 0.2782, 0.25], ["Mn", "6g", 0.5, 0, 0], ["Ge", "6h", 0.4081, 0.2225, 0.25], ["O", "6h", 0.0723, 0.6168, 0.25], ["O", "6h", 0.2274, 0.1376, 0.25], ["O", "6h", 0.434, 0.0799, 0.25], ["O", "12i", 0.1615, 0.4761, 0.5057]], "relaxed_in": "r²SCAN", "starting_structure": "a measured one from the Crystallography Open Database", "slab": {"atoms": 100, "thickness_A": 11.3, "surface_cell": {"a": 6.06, "b": 19.53, "gamma": 90.0}}}, "values": {"mean_surface_energy_J_per_m2": 1.26, "work_function_eV": [6.22, 3.27], "mean_tensile_surface_stress_averaged_over_directions_N_per_m": 0.5, "outer_atoms_move_out_from_slab_middle_A": [{"O": {"least": -0.1, "greatest": 0.13}}, {"O": {"least": -0.03, "greatest": 0.11}}], "moment_within_spheres_of_topmost_atoms_μB": [{"Mn": {"least": 2.48, "greatest": 3.15}}, {"Mn": 3.58}], "their_moment_within_spheres_in_the_crystal_μB": [{"Mn": 3.08}, {"Mn": 3.08}]}, "ground_state": {"method": "r²SCAN", "program": "dft", "energy_above_hull_meV_per_atom": 0, "magnetic_order": "ferromagnetic"}, "notes_on_the_results": {"notes": ["Relaxing forms new Ge–O bonds of 1.84 Å in place of severed ones.", "In r²SCAN+U (U = 1.7 eV on Mn) the crystal is a metal. Here it's relaxed and cut without the U, which our slabs keep only for closed shells, or for magnets with a clear gap. The slab's d or f electrons may still have settled in other orbitals than the crystal's, which isn't checked directly.", "Another cut of this face, which the learned potential puts about as low or lower, wasn't calculated to the end or failed a check.", "The remaining notes are on the crystal's structure and ground state.", "The ground state's Fermi level lies about 0.5 eV above a gap of about 0.9 eV, with 4 electrons between them for every 50 atoms, and about 0.3 eV below a gap of about 0.7 eV, with 2 holes between them for every 50 atoms."]}, "run_times": {"this_property": ["The learned potential PET-OMat, first guess at the structure, which DFT may not use (50 atoms): 13 s on 4 vCPUs (AMD EPYC).", "The learned potential PET-OMat, screening and relaxations of candidate slabs, 6 runs: from 9 s (at most 96 atoms) to 11 min (at most 161 atoms, 8 faces) on 16 vCPUs (AMD EPYC), summing to 19 min.", "r²SCAN relaxation in a fixed cell, 5 runs (100 atoms, spin-polarised, cell with vacuum): from 6.0 min (16 k-points, 11 steps) to 17 min (16 k-points, 10 steps) on 16 vCPUs (AMD EPYC), summing to 55 min.", "r²SCAN single point, 8 runs (spin-polarised): from 48 s (50 atoms, 275 k-points) to 10 min (100 atoms, 25 k-points, cell with vacuum) on 16 vCPUs (AMD EPYC), summing to 41 min.", "Together these used 31 vCPU-hours.", "These runs were for 5 cuts of its faces together."]}}